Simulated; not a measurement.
{"formula": "SrSbAs", "space_group": "Pm", "property": "orbital make-up of the electronic states", "method": {"name": "r²SCAN+rVV10, with Löwdin's projections of the states", "program": "our DFT code", "known_error": "In our tests on 61 crystals, our DFT code and VASP agreed within 0.05 eV on a centre and 1 point on a share nine times in ten, but another choice of orbitals often changes a share by 10 to 60% of itself, and typically moves a centre by 0.1 eV, or by 0.3 for an early metal's d and 0.7 for a metal's p."}, "notes": ["Our DFT code projects the states on free atoms' orbitals, made orthogonal by Löwdin's method, and our own script averages over energy, so counts and shares are approximate.", "A shell's centre is the mean energy of the middle 80% of its filled states, over all its element's atoms, and its marks are the means around their 10% and 90% points. Its count includes its share of the bonds, so a formally empty shell has one too.", "Energies are from the Fermi level, and states are counted down to −17 eV. A shell may have gaps between its marks, so its centre is a mean and needn't be a level. Weight in a distant band can pull a mark far out, and the centre too.", "Densities of states are of both spins, and are converged to about 5%, except beside narrow peaks and in dips. Those at the Fermi level are averaged over about 0.1 eV, so beside a steep edge they take in its tail.", "The rest of the states lies in shells that aren't named, such as most elements' outer s, or in no orbital, as between the atoms. Most metals' empty p shells aren't projected on, so their neighbours' counts and shares take in part of that weight.", "The empty d shell of Sr is projected on for the shares, and not for the counts.", "The d shell of Sr is wide enough to take in part of the neighbours' states, so its weight at the Fermi level can be too high.", "These states are calculated without spin–orbit coupling, which would split Sb 5p."], "caution": "The crystal's structure or ground state is in some doubt; see the notes after the results.", "structure": {"cell": {"a": 4.785, "b": 4.055, "c": 9.024, "beta": 99.79}, "sites": [["Sr", "1a", 0, 0, 0], ["Sr", "1b", 0.1974, 0.5, 0.4399], ["Sb", "1a", 0.4297, 0, 0.7403], ["Sb", "1b", 0.5484, 0.5, 0.1302], ["As", "1a", 0.6671, 0, 0.3335], ["As", "1b", 0.7819, 0.5, 0.7015]], "relaxed_in": "r²SCAN+rVV10", "starting_structure": "a calculated one from the Alexandria database"}, "values": {"filled_shells": {"Sb 5s": {"electrons_per_atom": 1.8, "centre_eV": -9.56, "lower_mark_eV": -12.4, "upper_mark_eV": -5.7}, "Sb 5p": {"electrons_per_atom": 3.7, "centre_eV": -3.03, "lower_mark_eV": -6.4, "upper_mark_eV": -1.1}, "As 4s": {"electrons_per_atom": 1.8, "centre_eV": -11.02, "lower_mark_eV": -12.6, "upper_mark_eV": -6.6}, "As 4p": {"electrons_per_atom": 3.9, "centre_eV": -3.04, "lower_mark_eV": -6.1, "upper_mark_eV": -1.2}}, "states_at_the_fermi_level_per_eV_per_atom": 0.014, "mean_states_per_eV_per_atom_in_ranges_from_the_fermi_level": {"−1.5 to 0 eV": 0.31, "−0.3 to 0 eV": 0.056, "0 to 0.3 eV": 0.066, "0 to 1.5 eV": 0.49}, "shares_at_the_fermi_level_percent": {"As 4p": 36, "Sb 5p": 35, "Sr 4d": 14, "As 4s": 5, "Sb 5s": 5, "the rest": 6}, "states_at_the_fermi_level_per_eV_per_atom_of_its_element": {"Sr 4d": 0.006, "Sb 5s": 0.002, "Sb 5p": 0.015, "As 4s": 0.002, "As 4p": 0.015}}, "ground_state": {"method": "r²SCAN+rVV10", "program": "our DFT code", "energy_above_hull_meV_per_atom": 37, "magnetic_order": "none"}, "notes_on_the_results": {"notes": ["Within 1.5 eV of the Fermi level the density of states, per eV and atom and averaged over about 0.1 eV, is highest (0.88) at +1.05 eV. Within 1.5 eV of the Fermi level it is lowest (0.008) at +0.05 eV.", "The remaining notes are on the crystal's structure and ground state.", "The crystal lies 37 meV per atom above another structure of this formula, one from Alexandria in space group P2_1/m.", "The ground state's bands, in r²SCAN+rVV10, touch or overlap only slightly, and that functional can close a real gap."]}, "run_times": {"this_property": ["Our DFT code, r²SCAN+rVV10 single point with density of states, 2 runs (6 atoms, 168 k-points, 1,792-point k-mesh for the density of states): 47 to 70 s each on 16 vCPUs (Intel Xeon).", "Of these, the runs added for the analysis of the shells (methods run: r²SCAN+rVV10) used 19 vCPU-minutes.", "Of these, the runs added for the analysis of the Fermi level (methods run: r²SCAN+rVV10) used 13 vCPU-minutes.", "A calculation may also rest on runs that weren't added for it."]}}